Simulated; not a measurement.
{"formula": "Ba2Nd2Cu2Ti2O11", "space_group": "P4/mmm", "property": "Bader charges", "method": {"name": "r²SCAN+U (U = 3 eV on Cu and 1.4 eV on Ti), with Bader's analysis of the density", "program": "our DFT code", "known_error": "In our tests on ten compounds of lanthanides with 4f in the core, our DFT code's charge on the lanthanide was 0.03 to 0.08 e higher than VASP's, and no other element's differed by more."}, "notes": ["Sites are numbered by element in the order of the structure's list, and are given only where an element's atoms differ by 0.05 e or more.", "A Bader charge is not an oxidation state: in a salt it's usually smaller, and in an alloy it also counts how the atoms share the space.", "Our own script averages the atoms' charges, and gives any maximum of the density on a bond between two like atoms of a non-metal or metalloid to those atoms.", "The remaining notes are on the crystal's structure and ground state.", "Nd is calculated as trivalent, with its 4f electrons held in the core, so their moment and levels are left out. Its PAW file is pslibrary's, regenerated with an added f projector that was set by agreement with VASP.", "In our tests on ten oxides and oxychlorides of divalent Cu, the gap in r²SCAN with a U missed measured ones by 0.4 eV on average, and was from 1.0 too narrow to 0.4 too wide.", "r²SCAN+U can choose the wrong magnetic order, or give one to a crystal that really has none."], "values": {"mean_charges_e": {"Ba": 1.58, "Nd": 2.22, "Cu": 1.1, "Ti": 2.37, "O": -1.32}, "charges_of_unlike_sites_e": {"Nd1": 2.25, "Nd2": 2.19, "O1": -1.36, "O2": -1.31, "O3": -1.34, "O4": -1.3}, "mean_basin_volumes_Å3": {"Ba": 21.7, "Nd": 15.6, "Cu": 9.9, "Ti": 6.6, "O": 12.2}}, "structure": {"cell": {"a": 3.914, "c": 15.818}, "sites": [["Ba", "2g", 0, 0, 0.2671], ["Nd", "1a", 0, 0, 0], ["Nd", "1b", 0, 0, 0.5], ["Cu", "2h", 0.5, 0.5, 0.3914], ["Ti", "2h", 0.5, 0.5, 0.1263], ["O", "1c", 0.5, 0.5, 0], ["O", "2h", 0.5, 0.5, 0.2431], ["O", "4i", 0, 0.5, 0.1132], ["O", "4i", 0, 0.5, 0.4035]], "relaxed_in": "r²SCAN+U (U = 3 eV on Cu and 1.4 eV on Ti)", "starting_structure": "a measured one from the Crystallography Open Database"}, "ground_state": {"method": "r²SCAN+U", "program": "our DFT code", "energy_above_hull_meV_per_atom": 0, "magnetic_order_without_4f_moments": "antiferromagnetic"}, "run_times": {"this_property": ["Our DFT code, r²SCAN+U single point with Bader charges (38 atoms, 100 k-points, spin-polarised): 87 s on 16 vCPUs (AMD EPYC)."]}}